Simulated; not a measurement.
{"formula": "SrNpZrO6", "space_group": "P-31c", "property": "relaxed structure and formation energy", "method": {"name": "r²SCAN+U (U = 1 eV on Np)", "program": "dft", "known_error": "On 18 oxides and halides of Np and Pu in our tests, each left out of the fit of its elements' energies, it missed measured formation enthalpies by 0.04 eV per atom on average, but, partly against estimated enthalpies, it put some halides 0.05 to 0.27 too low."}, "notes": ["A learned potential took the relaxation's first steps, and DFT finished it. No distortion of lower symmetry was looked for, except any that an order of spins or orbitals brings, so the crystal may be unstable against one.", "The values with spin–orbit coupling rest on a further run, with no atom moved and the spins started along c. All the others leave it out.", "The hull is built from a list of measured and predicted phases of these elements, in the same method. Most of those were relaxed by a learned potential and then loosely by DFT, which in a few left the potential's cell as it was.", "The energies of the metals with a U, and of O₂, F₂ and Cl₂, each have a shift that is fitted to measured formation enthalpies.", "Our list of phases has no other structure of this formula, so none was compared.", "The moments on neptunium are the spins alone, without the orbital moment, which opposes the spin and is usually as large or larger. The real moments on neptunium, and their order, may be quite different, or they may vanish.", "Neptunium has no stable isotope, so this crystal is radioactive.", "The formation energy isn't corrected for spin–orbit coupling.", "In our tests on NpO₂ and PuO₂, the gap in r²SCAN+U was 0.9 to 1.4 eV too narrow (against the measured gaps in McCleskey et al., J. Appl. Phys. 113, 013515, 2013).", "With spin–orbit coupling a gap in r²SCAN+U is usually too narrow, so it needn't be nearer the real one than the gap without.", "r²SCAN+U can choose the wrong magnetic order, or give one to a crystal that really has none."], "caution": "Some of these results are doubtful; see the notes after them.", "values": {"formation_energy_eV_per_atom": -3.339, "energy_above_hull_meV_per_atom": 86, "band_gap_eV": 2.73, "gap_is_direct": false, "least_direct_gap_eV": 2.78, "density_g_per_cm3": 6.01, "volume_Å3_per_atom": 15.72, "magnetic_order": "ferromagnetic", "kind_of_order_is_decided_in_this_method": false, "net_moment_μB_per_formula_unit": 1.0, "band_gap_with_spin_orbit_eV": 2.48, "dimensions_of_bonding": 3, "is_polar": false, "nearest_neighbours_Å": {"Np–O": 2.07, "Zr–O": 2.11, "Sr–O": 2.56}, "neighbours": {"Sr": "6 O at 2.56 Å [SrO₆ octahedron]", "Np": "6 O at 2.07 Å [NpO₆ octahedron, angles 78 to 95°]", "Zr": "6 O at 2.11 Å [ZrO₆ octahedron, angles 77 to 96°]", "O": "1 Np at 2.07 Å, 1 Zr at 2.11 Å and 1 Sr at 2.56 Å"}, "shortest_distances_of_other_pairs_Å": {"Np–Zr": 3.25}, "lowest_mixture_of_other_formulas": [{"formula": "SrNpO4", "space_group": "Pbcm", "share_of_atoms": 0.667, "formation_energy_eV_per_atom": -3.217, "structure_is_by_analogy": true}, {"formula": "ZrO2", "space_group": "P2_1/c", "share_of_atoms": 0.333, "formation_energy_eV_per_atom": -3.841, "structure_is_from": "the Materials Project"}], "energy_above_that_mixture_meV_per_atom": 86}, "structure": {"cell": {"a": 5.635, "c": 10.292}, "sites": [["Sr", "2b", 0, 0, 0], ["Np", "2c", "1/3", "2/3", 0.25], ["Zr", "2d", "2/3", "1/3", 0.25], ["O", "12i", 0.0052, 0.3733, 0.1446]], "relaxed_in": "r²SCAN+U (U = 1 eV on Np)", "before_relaxation": {"source": "a calculated one from the Alexandria database", "space_group": "P-31c", "cell": {"a": 5.672, "c": 10.474}, "sites": [["Sr", "2b", 0, 0, 0], ["Np", "2c", "1/3", "2/3", 0.25], ["Zr", "2d", "2/3", "1/3", 0.25], ["O", "12i", 0.0068, 0.3735, 0.1452]]}}, "notes_on_the_results": {"notes": ["The lowest orders that were compared lie within 1 meV per magnetic atom of each other, so in this method the crystal would order only below about 10 K, if at all, unless other pairs of spins couple more strongly.", "Through its 6 O, Sr shares corners with 6 Np and 6 Zr. Through its 6 O, Np shares edges with 3 Zr, and corners with 6 Sr. Through its 6 O, Zr shares edges with 3 Np, and corners with 6 Sr.", "The formation energy is relative to fcc Sr (ferromagnetic in r²SCAN, unlike the real metal; the moments lower that metal by about 8 meV per Sr atom), Np's fitted energy, ω-Zr (not its usual form) and O₂'s fitted energy.", "The magnetic order is undecided, since the lowest states are too close to rank with confidence.", "The gap depends on the order: in r²SCAN+U and on the same k-points, another state, with opposed spins and no net moment, has a gap that is 0.09 eV wider.", "Occupations of the f shells' natural orbitals, out of 1 for each spin, with U = 1 eV on Np: Np, majority 1.00, 0.39, 0.35 × 2, 0.13 × 3 and minority 0.29, 0.25 × 2, 0.13, 0.12 × 2, 0.01. These 5f orbitals are found without spin–orbit coupling, which would mix them, so the real states are combinations of them.", "The electrons with a U may settle in several states, and this is the lowest that a search found in this cell.", "The band gap is indirect, from Γ to M. Both edges of the gap belong to the majority spin. The least direct gap within one spin lies at Γ."]}, "run_times": {"relaxation_and_ground_state": ["The learned potential PET-OMat, first guess at the structure, which DFT may not use (18 atoms): 8 s on 4 vCPUs (AMD EPYC).", "r²SCAN+U single point, 6 runs (18 atoms): from 13 s (32 k-points, light settings) to 51 s (48 k-points, spin-polarised) on 4 vCPUs (Intel Xeon), summing to 3.2 min.", "r²SCAN+U single point, 7 runs (spin-polarised): from 12 s (36 atoms, 16 k-points, light settings) to 52 s (18 atoms, 196 k-points) on 16 vCPUs, summing to 3.2 min.", "r²SCAN+U search for the lowest filling of the orbitals, 2 runs (18 atoms, 12 k-points, spin-polarised, light settings): 18 s to 3.9 min each on 4 vCPUs (Intel Xeon).", "r²SCAN+U relaxation (18 atoms, 48 k-points, spin-polarised, 5 steps): 39 s on 16 vCPUs (Intel Xeon).", "r²SCAN+U single point with band energies, 2 runs (18 atoms, 196 k-points, spin-polarised): 31 s (bands at 30 k-points) and 86 s (bands at 37 k-points) on 16 vCPUs (Intel Xeon).", "r²SCAN+U single point with band energies (18 atoms, 32 k-points, bands at 15 k-points, spin-polarised): 82 s on 4 vCPUs (Intel Xeon).", "r²SCAN+U+SOC single point with band energies, 2 runs (18 atoms, 32 k-points): 85 s (bands at 15 k-points) and 8.1 min (with a search for the band edges over many further k-points) on 16 vCPUs (Intel Xeon).", "Together these used 4.7 vCPU-hours."]}}